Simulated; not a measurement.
{"formula": "ZrN", "space_group": "P6_3/mmc", "property": "plasma frequency and Fermi velocity", "method": {"name": "r²SCAN", "program": "The DFT code and BoltzTraP2 26.3.1", "known_error": "In our tests on 28 metals, its plasma frequencies missed the measured ones by 13% in the median and were mostly too high, most of all in the magnets Fe and FeSn, at 1.7 and 2.6 times the measured."}, "notes": ["BoltzTraP2 interpolated the bands from 5760 irreducible k-points. The sums over the Fermi surface are at 300 K, without spin–orbit coupling. The plasma frequency is Drude's, unscreened. All electrons are taken to have one mean free path λ, which isn't calculated. Correlations that make electrons heavier are left out."], "caution": "The crystal's structure or ground state is in some doubt; see the notes after the results.", "values": {"plasma_frequency_eV": 5.21, "rms_fermi_velocity_1e5_m_per_s": 7.08, "resistivity_times_mean_free_path_1e-16_ohm_m2": 13.1, "lowest_plasma_frequency_eV": 3.48, "highest_plasma_frequency_eV": 7.57, "resistivity_times_mean_free_path_along_best_axis_1e-16_ohm_m2": 6.17, "resistivity_times_mean_free_path_along_worst_axis_1e-16_ohm_m2": 29.7}, "measured": ["Measured on ZrN (Fm-3m): plasma energy 7.35 eV (film, 295 K, Drude-Lorentz fit to published optical spectra).", "Measured on ZrN (Fm-3m): plasma energy 7.66 eV (film, 295 K, Drude-Lorentz fit to published optical spectra).", "Measured on ZrN (Fm-3m): plasma energy 8.07 eV (film, 295 K, Drude-Lorentz fit to published optical spectra)."], "structure": {"cell": {"a": 3.186, "c": 5.486}, "sites": [["Zr", "2c", "1/3", "2/3", 0.25], ["N", "2a", 0, 0, 0]], "relaxed_in": "r²SCAN", "starting_structure": "a calculated one from the Materials Project"}, "ground_state": {"method": "r²SCAN", "program": "dft", "energy_above_hull_meV_per_atom": 59, "magnetic_order": "none"}, "notes_on_the_results": {"notes": ["The plasma frequency is 3.48 eV in the ab plane and 7.57 along c, with a root mean square of 5.21. On their own k-mesh, these sums have 0.25 states per eV and atom at the Fermi level.", "The resistivity times λ is 29.7 × 10⁻¹⁶ Ω m² in the ab plane and 6.17 along c, with a harmonic mean of 13.1.", "The remaining notes are on the crystal's structure and ground state.", "The crystal lies 59 meV per atom above another structure of this formula, one from our own calculations in space group P6_3/mmc too but with its atoms arranged differently.", "Another structure of this formula, a measured one (COD 1538058) in space group Fm-3m, lies 42 meV per atom below the crystal."]}, "run_times": {"this_property": ["r²SCAN single point with band energies, 7 runs (4 atoms, 1,008 k-points): from 7 s (bands at 320 k-points) to 13 s (bands at 765 k-points) on 4 vCPUs (AMD EPYC), summing to 66 s.", "r²SCAN single point with band energies, 3 runs (4 atoms, 1,008 k-points): from 9 s (bands at 2,093 k-points) to 11 s (bands at 2,880 k-points) on 16 vCPUs (AMD EPYC), summing to 29 s.", "BoltzTraP2, band interpolation and Boltzmann transport, 4 runs (4 atoms, 2 bands): from 9 s (336 irreducible k-points) to 33 s (2,093 irreducible k-points) on 4 vCPUs, summing to 62 s.", "BoltzTraP2, band interpolation and Boltzmann transport (4 atoms, 2 bands, 5,760 irreducible k-points): 3.9 min on 32 vCPUs (AMD EPYC).", "Together these used 2.3 vCPU-hours."]}}